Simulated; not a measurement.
{"formula": "Rh5Sb", "space_group": "Cmmm", "property": "band gap", "method": {"name": "HSE06, without phonons or spin–orbit coupling", "program": "dft", "known_error": "In our tests HSE06 closed several narrow gaps, of up to 0.3 eV, and an optical one of 0.75 eV. A zero can also be false where the real crystal has a lower symmetry."}, "structure": {"cell": {"a": 3.901, "b": 11.52, "c": 3.908}, "sites": [["Rh", "2a", 0, 0, 0], ["Rh", "4i", 0, 0.329, 0], ["Rh", "4j", 0, 0.1671, 0.5], ["Sb", "2c", 0.5, 0, 0.5]], "relaxed_in": "r²SCAN", "starting_structure": "a calculated one from the Alexandria database"}, "values": {"band_gap_eV": 0.0, "band_gap_with_spin_orbit_eV": null}, "ground_state": {"method": "r²SCAN", "program": "dft", "energy_above_hull_meV_per_atom": 56, "band_gap_eV": 0.0, "band_gap_with_spin_orbit_eV": 0.0, "magnetic_order": "none"}, "notes_on_the_results": {"notes": ["HSE06 with spin–orbit coupling wasn't run, since so plain a metal would have no gap with it either."]}, "run_times": {"this_property": ["HSE06 single point with band energies (6 atoms, 300 k-points, bands at 12 k-points): 16 s on 16 vCPUs (AMD EPYC)."]}}